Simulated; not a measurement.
{"formula": "Sc5Rh", "space_group": "C2/m", "property": "plasma frequency and Fermi velocity", "method": {"name": "r²SCAN", "program": "The DFT code and BoltzTraP2 26.3.1", "known_error": "In our tests on 28 metals, its plasma frequencies missed the measured ones by 13% in the median and were mostly too high, most of all in the magnets Fe and FeSn, at 1.7 and 2.6 times the measured."}, "notes": ["BoltzTraP2 interpolated the bands from 644 irreducible k-points. The sums over the Fermi surface are at 300 K, without spin–orbit coupling. The plasma frequency is Drude's, unscreened. All electrons are taken to have one mean free path λ, which isn't calculated. Correlations that make electrons heavier are left out.", "These are the figures of the magnetic order that is given, and can change much with that order."], "caution": "The crystal's structure or ground state is in some doubt; see the notes after the results.", "values": {"plasma_frequency_eV": 2.18, "rms_fermi_velocity_1e5_m_per_s": 2.32, "resistivity_times_mean_free_path_1e-16_ohm_m2": 25.6, "lowest_plasma_frequency_eV": 1.36, "highest_plasma_frequency_eV": 2.87, "resistivity_times_mean_free_path_along_best_axis_1e-16_ohm_m2": 14.9, "resistivity_times_mean_free_path_along_worst_axis_1e-16_ohm_m2": 57.8}, "structure": {"cell": {"a": 11.108, "b": 3.377, "c": 7.592, "beta": 111.1}, "sites": [["Sc", "2a", 0, 0, 0], ["Sc", "4i", 0.3304, 0, 0.2005], ["Sc", "4i", 0.3649, 0, 0.629], ["Rh", "2c", 0, 0, 0.5]], "relaxed_in": "r²SCAN", "starting_structure": "a calculated one from the Alexandria database"}, "ground_state": {"method": "r²SCAN", "program": "dft", "energy_above_hull_meV_per_atom": 58, "magnetic_order": "antiferromagnetic"}, "notes_on_the_results": {"notes": ["The plasma frequency is 2.87 eV along b, 2.05 at 7° from a and 1.36 at 7° from the normal to the ab plane, with a root mean square of 2.18. On their own k-mesh, these sums have 0.75 states per eV and atom at the Fermi level.", "The resistivity times λ is 14.9 × 10⁻¹⁶ Ω m² along b, 30.7 at 8° from a and 57.8 at 8° from the normal to the ab plane, with a harmonic mean of 25.6.", "The remaining notes are on the crystal's structure and ground state.", "DFT often gives a metal weak moments that the real one lacks, so this one's may not be real."]}, "run_times": {"this_property": ["r²SCAN single point with band energies, 5 runs (12 atoms, 405 k-points, spin-polarised): from 60 s (bands at 91 k-points) to 89 s (bands at 644 k-points) on 16 vCPUs (AMD EPYC), summing to 6.0 min.", "BoltzTraP2, band interpolation and Boltzmann transport, 3 runs (12 atoms, 20 bands): from 5 s (91 irreducible k-points) to 6 s (241 irreducible k-points) on 4 vCPUs (AMD EPYC), summing to 16 s.", "Together these used 97 vCPU-minutes."]}}